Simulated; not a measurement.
{"formula": "Y5Mg", "space_group": "Cm", "property": "Bader charges", "method": {"name": "r²SCAN, with Bader's analysis of the density", "program": "our DFT code", "known_error": "In our tests on over 100 crystals, our DFT code's and VASP's mean charges of an element differed by 0.01 e in the median, and by about 0.3 e at most, in perchlorates, where our DFT code's match a calculation with all the electrons."}, "notes": ["Sites are numbered by element in the order of the structure's list, and are given only where an element's atoms differ by 0.05 e or more.", "A Bader charge is not an oxidation state: in a salt it's usually smaller, and in an alloy it also counts how the atoms share the space.", "Our own script averages the atoms' charges, and gives any maximum of the density on a bond between two like atoms of a non-metal or metalloid to those atoms.", "Electrons between the atoms, as in an electride, count as an atom's unless the density has a maximum there.", "The remaining notes are on the crystal's structure and ground state.", "r²SCAN can give a metal moments that are too large, or that the real one lacks, and can choose the wrong order."], "caution": "The crystal's structure or ground state is in some doubt; see the notes after the results.", "structure": {"cell": {"a": 12.936, "b": 3.629, "c": 8.404, "beta": 105.38}, "sites": [["Y", "2a", 0, 0, 0], ["Y", "2a", 0.0343, 0, 0.6105], ["Y", "2a", 0.3138, 0, 0.6843], ["Y", "2a", 0.3672, 0, 0.2589], ["Y", "2a", 0.6523, 0, 0.3436], ["Mg", "2a", 0.7082, 0, 0.9421]], "relaxed_in": "r²SCAN", "starting_structure": "a calculated one from the Alexandria database"}, "values": {"mean_charges_e": {"Y": 0.2, "Mg": -0.82}, "charges_of_unlike_sites_e": {"Y1": 0.04, "Y2": 0.24, "Y3": 0.17, "Y4": 0.44, "Y5": 0.1}, "mean_basin_volumes_Å3": {"Y": 31.2, "Mg": 32.4}, "electrons_outside_the_atoms_per_formula_unit": 0.17}, "ground_state": {"method": "r²SCAN", "program": "our DFT code", "energy_above_hull_meV_per_atom": 46, "magnetic_order": "antiferromagnetic"}, "notes_on_the_results": {"notes": ["The density has maxima away from the nuclei, whose 0.17 electrons per formula unit belong to no atom.", "The remaining notes are on the crystal's structure and ground state.", "Another structure of this formula, one from Alexandria in space group P4/mmm, lies 12 meV per atom below the crystal."]}, "run_times": {"this_property": ["Our DFT code, r²SCAN single point with Bader charges (12 atoms, 240 k-points, spin-polarised): 4.3 min on 16 vCPUs (AMD EPYC)."]}}